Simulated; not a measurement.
{"material": "amorphous W₅₈Ni₂₈Si₁₄", "family": "amorphous metals", "design": {"base": "W", "second": "Si", "second_percent": 14, "third": "Ni", "third_percent": 28, "fourth": null, "fourth_percent": 0}, "nominal_atomic_percent": {"Ni": 28.0, "Si": 14.0, "W": 58.0}, "method": "One cell of this glass, which learned potentials quenched from the melt and DFT then relaxed. One cell's values scatter about the glass's. So fast a quench leaves more disorder than a real glass has, and the composition may really crystallise or unmix. VASP then calculated the cells in r²SCAN at one k-point, without spin. A cell counts as relaxed if no force is over 0.15 eV/Å. For the moduli, our DFT code relaxed the atoms of this cell further, to a tolerance of 0.01 eV/Å, in r²SCAN at one k-point, at VASP's volume and with spin treated as in VASP. No atom moved by more than 0.08 Å. Our DFT code then relaxed the atoms again under each of six strains, at ±1%. A cell gives no moduli if an atom then moves by over 0.15 Å. One k-point is coarse for a metal, so a finer mesh could move the moduli either way. The moduli are Voigt's averages, an upper bound. Neighbours are counted within the mean of their solid-angle shells, and their means are over the atoms. The mean bond length averages each kind of bond's median. The formation energy is from the elements' crystals and molecules, whose runs had their own cutoff and k-meshes, with no correction.", "check_against_measurements": {"summary": "Against measurements on amorphous metals, this method's mean error, and its root-mean-square error in a change, were: density 3% high and 9% (31 cases); Young's modulus 9% low and 17% (58 cases, and 2 with no value). Over amorphous materials of all sorts, they were 1% high and 2% for 50 bond lengths, and 1% high and 13% for 53 coordination numbers. No formation energy or thermal conductivity was compared. Magnetisations were compared almost only for alloys rich in Fe, Co and Ni. The spins start parallel, so a dilute alloy can keep a moment here and really be no ferromagnet, as Co₄₅Y₅₅ did, with 0.12 T. Moduli for which DFT relaxed the atoms under strain, as here, weren't compared with measurements. In those that were, a learned potential proposed how the atoms shift, which relaxes them less fully, and so gives stiffer values. So this record's method is probably further below measured moduli, on average, than that comparison shows.", "properties": {"density": {"bar": "missed, with an error in a change of 9%, against a bar of 5.5% and 80% for predicting no change", "least_change_taken_as_resolved": "10%"}, "Young's modulus": {"bar": "unchecked", "least_change_taken_as_resolved": "22%"}}}, "atoms_in_the_cell": {"Ni": 28, "Si": 14, "W": 58}, "density_g_per_cm3": 14.981, "youngs_modulus_gpa": 162.238, "mean_coordination": 12.38, "mean_bond_length_angstrom": 2.709, "formation_energy_ev_per_atom": 0.123, "bulk_modulus_gpa": 261.109, "shear_modulus_gpa": 58.09, "failures": [], "structure_from_the_learned_potential": {"cubic_cell_side_angstrom": 11.207, "positions_angstrom": {"Ni": [[8.596, 8.439, 5.003], [1.837, 3.054, 0.419], [8.854, 1.898, 0.568], [6.885, 10.458, 1.936], [4.934, 1.67, 8.519], [8.604, 8.165, 0.833], [10.539, 0.556, 5.063], [9.942, 0.903, 9.878], [6.903, 3.503, 0.558], [5.344, 5.678, 10.438], [3.47, 2.5, 4.743], [10.672, 9.478, 4.295], [4.952, 10.092, 5.236], [1.558, 3.923, 5.488], [4.972, 9.885, 0.444], [1.025, 2.192, 3.99], [3.23, 5.153, 0.701], [5.545, 5.449, 1.6], [8.657, 6.481, 6.024], [10.412, 2.978, 5.509], [9.299, 10.53, 0.237], [3.056, 11.14, 3.953], [4.163, 9.762, 7.317], [6.228, 8.021, 1.716], [8.904, 10.482, 6.349], [4.738, 0.492, 1.875], [0.729, 7.787, 9.07], [11.175, 4.552, 3.503]], "Si": [[6.088, 8.166, 4.418], [7.275, 6.269, 7.761], [2.347, 8.497, 7.72], [3.973, 0.754, 6.265], [7.332, 6.288, 0.496], [5.364, 7.988, 10.44], [0.028, 4.042, 1.256], [7.197, 9.692, 11.103], [0.712, 11.122, 3.302], [5.553, 3.205, 10.088], [9.255, 8.431, 7.422], [8.601, 8.904, 2.872], [1.31, 8.052, 0.036], [10.039, 8.703, 10.109]], "W": [[5.379, 1.091, 4.101], [0.876, 5.131, 10.197], [0.748, 10.443, 10.388], [3.636, 7.645, 1.039], [2.048, 5.841, 7.399], [4.237, 6.511, 3.332], [7.731, 7.799, 9.53], [4.867, 7.335, 8.03], [3.181, 9.315, 9.969], [0.137, 1.09, 0.964], [10.273, 6.975, 3.476], [2.602, 0.129, 8.345], [4.504, 2.987, 1.212], [3.05, 6.583, 9.724], [1.267, 6.343, 1.837], [10.065, 6.115, 8.456], [10.008, 2.421, 3.035], [1.818, 8.584, 3.435], [10.033, 6.229, 0.125], [2.537, 1.589, 2.252], [3.138, 3.041, 7.301], [1.771, 10.156, 5.813], [0.327, 3.735, 7.779], [1.638, 6.219, 4.539], [7.585, 2.134, 9.017], [11.072, 10.385, 7.832], [8.756, 4.479, 1.693], [8.422, 4.0, 7.159], [6.603, 0.355, 6.9], [7.321, 10.518, 4.403], [5.331, 4.616, 8.018], [3.591, 7.846, 5.583], [8.344, 10.472, 8.858], [3.913, 4.91, 5.506], [0.323, 7.903, 6.164], [1.178, 1.496, 6.462], [3.498, 0.978, 10.757], [6.339, 0.929, 11.133], [5.833, 2.865, 6.133], [8.336, 4.295, 4.419], [9.956, 3.425, 9.991], [3.212, 3.843, 9.741], [7.592, 6.45, 3.151], [6.247, 5.924, 5.565], [4.454, 9.371, 2.919], [1.001, 1.862, 9.413], [8.178, 1.68, 5.068], [5.7, 10.336, 9.147], [9.717, 1.517, 7.467], [9.334, 0.039, 2.654], [10.953, 9.1, 1.672], [2.656, 4.194, 3.003], [10.684, 5.333, 5.895], [6.731, 8.795, 6.821], [7.838, 4.838, 9.718], [7.235, 1.862, 2.498], [2.446, 10.299, 1.349], [5.799, 3.875, 3.541]]}}, "structure_relaxed_by_dft": {"cubic_cell_side_angstrom": 11.207, "positions_angstrom": {"Ni": [[8.219, 8.226, 4.916], [1.716, 3.029, 0.244], [8.687, 1.908, 0.463], [6.599, 10.67, 2.032], [4.976, 1.685, 8.547], [8.602, 8.185, 0.781], [10.574, 0.468, 5.046], [9.898, 0.915, 9.821], [6.784, 3.697, 0.746], [5.524, 5.771, 10.34], [3.518, 2.528, 4.711], [10.489, 9.4, 4.333], [4.925, 10.163, 5.274], [1.598, 3.904, 5.523], [4.927, 9.949, 0.467], [1.105, 2.098, 4.112], [3.141, 5.181, 0.75], [5.45, 5.602, 1.498], [8.757, 6.521, 6.228], [10.466, 2.923, 5.484], [9.407, 10.43, 0.062], [2.944, 0.062, 3.924], [4.253, 9.728, 7.392], [6.22, 8.122, 1.738], [8.948, 10.33, 6.303], [4.464, 0.556, 1.892], [0.756, 7.788, 9.026], [11.189, 4.459, 3.54]], "Si": [[5.982, 8.211, 4.359], [7.28, 6.161, 7.826], [2.447, 8.442, 7.745], [4.108, 0.84, 6.309], [7.407, 6.24, 0.565], [5.367, 8.056, 10.5], [0.163, 4.106, 1.311], [7.206, 9.801, 0.033], [0.58, 11.092, 3.219], [5.647, 3.285, 10.122], [9.302, 8.391, 7.462], [8.656, 8.808, 2.866], [1.29, 7.996, 11.198], [10.066, 8.572, 10.063]], "W": [[5.41, 1.126, 4.049], [0.945, 5.198, 10.201], [0.74, 10.394, 10.297], [3.602, 7.727, 1.098], [2.061, 5.837, 7.435], [4.133, 6.49, 3.311], [7.674, 7.813, 9.537], [4.93, 7.326, 8.073], [3.197, 9.32, 9.973], [0.019, 1.015, 0.822], [10.233, 6.86, 3.623], [2.657, 0.09, 8.309], [4.398, 3.004, 1.194], [3.123, 6.583, 9.762], [1.203, 6.461, 1.958], [10.079, 6.075, 8.539], [10.123, 2.3, 2.982], [1.755, 8.607, 3.546], [10.08, 6.258, 0.227], [2.302, 1.654, 2.137], [3.22, 3.072, 7.278], [1.994, 10.123, 5.837], [0.348, 3.699, 7.779], [1.59, 6.206, 4.61], [7.571, 2.101, 8.962], [11.118, 10.368, 7.739], [8.878, 4.376, 1.65], [8.479, 3.93, 7.167], [6.755, 0.401, 6.893], [7.331, 10.487, 4.344], [5.323, 4.574, 7.971], [3.674, 7.845, 5.606], [8.408, 10.408, 8.857], [3.943, 4.938, 5.498], [0.43, 7.935, 6.182], [1.234, 1.46, 6.5], [3.464, 1.037, 10.679], [6.233, 1.021, 0.018], [5.949, 2.89, 6.022], [8.36, 4.308, 4.357], [10.137, 3.429, 10.087], [3.281, 3.865, 9.747], [7.511, 6.394, 3.143], [6.317, 5.997, 5.532], [4.347, 9.445, 2.94], [0.987, 1.782, 9.354], [8.295, 1.602, 5.069], [5.776, 10.432, 9.192], [9.735, 1.469, 7.414], [9.177, 11.2, 2.464], [10.962, 9.092, 1.686], [2.614, 4.211, 3.03], [10.677, 5.264, 5.934], [6.722, 8.798, 6.842], [7.947, 4.761, 9.799], [7.3, 2.013, 2.587], [2.359, 10.332, 1.323], [5.725, 3.986, 3.451]]}}, "run_times": ["tight r²SCAN relaxation in our DFT code, 6 runs (100 atoms): 30 to 94 s each on 16 vCPUs (AMD EPYC, Intel Xeon).", "r²SCAN relaxations in our DFT code at a strain of each sign, 22 runs (100 atoms): 62 to 446 s each on 16 vCPUs (AMD EPYC, Intel Xeon)."]}